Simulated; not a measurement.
{"formula": "Ca6Ir7Al16", "space_group": "Fm-3m", "property": "electric field gradients and quadrupole couplings", "method": {"name": "r²SCAN", "program": "dft", "known_error": "These runs use's own PAW data, which differ from the ground state's."}, "notes": ["The gradients are for atoms at rest. Vzz is the tensor's principal value of largest size. A coupling is the size of eQVzz/h, for the isotope's tabulated quadrupole moment Q (Stone, IAEA, INDC(NDS)-0833, 2021). A site's number counts its element's sites in the structure's order.", "Spin–orbit coupling is left out, which can move the gradients at and beside Ir. In our tests it moved some heavy elements' by next to nothing, and Bi's in Bi₂Se₃ by over half."], "caution": "Some of these results are doubtful; see the notes after them.", "structure": {"cell": {"a": 12.605}, "sites": [["Ca", "24e", 0.2928, 0, 0], ["Ir", "4a", 0, 0, 0], ["Ir", "24d", 0, 0.25, 0.25], ["Al", "32f", 0.1196, 0.1196, 0.1196], ["Al", "32f", 0.3265, 0.3265, 0.3265]], "relaxed_in": "r²SCAN", "starting_structure": "a guess, made by putting other elements into another crystal's structure, and relaxing or resizing it with learned potentials"}, "values": {"sites": {"Ca": {"Vzz_1e21_V_per_m2": 4.23, "asymmetry": 0.0, "isotope": "43Ca", "quadrupole_coupling_size_MHz": 4.17, "highest_NQR_line_MHz": 0.894}, "Ir1": {"Vzz_1e21_V_per_m2": 0.0}, "Ir2": {"Vzz_1e21_V_per_m2": -15.0, "asymmetry": 0.57, "Vzz_axis": "along ⟨100⟩", "isotope": "191Ir", "quadrupole_coupling_size_MHz": 296, "highest_NQR_line_MHz": 156}, "Al1": {"Vzz_1e21_V_per_m2": -0.79, "asymmetry": 0.0, "isotope": "27Al", "quadrupole_coupling_size_MHz": 2.81, "highest_NQR_line_MHz": 0.842}, "Al2": {"Vzz_1e21_V_per_m2": 1.64, "asymmetry": 0.0, "isotope": "27Al", "quadrupole_coupling_size_MHz": 5.83, "highest_NQR_line_MHz": 1.75}}}, "ground_state": {"method": "r²SCAN", "program": "dft", "energy_above_hull_meV_per_atom": 0, "magnetic_order": "none"}, "notes_on_the_results": {"notes": ["At Ir2, a coarser mesh of k-points changes the gradient by 7%.", "By Löwdin's projections in the DFT code, Ir2's d orbitals hold 8.20 electrons, and dxy + dx²−y² − (dxz + dyz)/2 − dz² is +0.07, with z along the axis of Vzz. These counts move charge from anions to cations, so they compare only between sites with like neighbours, and to about 0.03 electron. A positive imbalance makes Vzz more positive, but uneven p orbitals, which aren't counted, often outweigh it.", "The gradient at Ir2 is less sure than the known error says.", "At Ca, Al1 and Al2, a coarser mesh of k-points may change the gradient by up to a quarter, or by 0.04 × 10²¹ V/m² where it is small.", "The remaining notes are on the crystal's structure and ground state.", "Spin–orbit coupling takes the ground state's density of states at the Fermi level from 0.27 to 0.36 per eV per atom."]}, "run_times": {"this_property": ["r²SCAN single point with electric field gradients (29 atoms, 6×6×6 k-mesh): 33 s on 4 vCPUs (Intel Xeon).", "r²SCAN single point with electric field gradients on a coarser k-mesh as a check (29 atoms, 5×5×5 k-mesh): 15 s on 4 vCPUs (Intel Xeon).", "r²SCAN single point (29 atoms, 6×6×6 k-mesh): 10 s on 16 vCPUs (AMD EPYC).", "Together these used 5.9 vCPU-minutes."]}}